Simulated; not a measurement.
{"formula": "Mg2Al4Si5O18", "space_group": "Cccm", "property": "electronic permittivity and Born charges", "method": {"name": "HSE06 perturbation theory, with the ions held, on the structure from r²SCAN", "program": "dft", "known_error": "In our tests of HSE06 on 19 crystals without moments, the electronic permittivity was typically 2% from the measured one, and at worst 35% too low."}, "notes": ["The indices and the reflectance, at normal incidence, hold well below the gap and above the vibrations, and the polarisability is by Clausius and Mossotti's relation. A single permittivity is a mean over directions, and the single index and the reflectance follow from the mean electronic permittivity. The principal indices are listed lowest first, and the birefringence is their spread.", "Tensors have x along a and y in the plane of a and b, and a Born tensor is that of the atom at its site's listed position, with a row for each direction of the field. An element's sites are numbered in the structure's order.", "The structure's stability wasn't tested in HSE06.", "The remaining notes are on the crystal's structure and ground state.", "The gap in r²SCAN is typically 20 to 30% too narrow, by our tests."], "caution": "The crystal's structure or ground state is in some doubt; see the notes after the results.", "structure": {"cell": {"a": 9.721, "b": 17.09, "c": 9.37}, "sites": [["Mg", "8h", 0, 0.1624, 0.25], ["Al", "8k", 0.25, 0.25, 0.25], ["Al", "8l", 0.1916, 0.0508, 0], ["Si", "4a", 0, 0, 0.25], ["Si", "8l", 0.0781, 0.3071, 0], ["Si", "8l", 0.2381, 0.6355, 0], ["O", "8l", 0.0797, 0.6648, 0], ["O", "8l", 0.1851, 0.3774, 0], ["O", "8l", 0.2499, 0.5435, 0], ["O", "16m", 0.0836, 0.0625, 0.1511], ["O", "16m", 0.1028, 0.2524, 0.1413], ["O", "16m", 0.189, 0.1737, 0.3584]], "relaxed_in": "r²SCAN", "starting_structure": "a calculated one from the Materials Project"}, "values": {"electronic_permittivity": 2.27, "refractive_index": 1.51, "principal_refractive_indices": [1.505, 1.507, 1.508], "birefringence": 0.004, "reflectance_below_the_gap": 0.041, "electronic_polarisability_Å3_per_formula_unit": 27.6, "electronic_permittivity_tensor": [[2.27, 0, 0], [0, 2.28, 0], [0, 0, 2.26]], "born_charges_e": [{"site": "Mg", "mean": 2.09, "tensor": [[2.13, 0, 0.07], [0, 2.25, 0], [0.07, 0, 1.87]]}, {"site": "Al1", "mean": 2.61, "tensor": [[2.58, 0.21, 0], [0.22, 2.28, 0], [0, 0, 2.97]]}, {"site": "Al2", "mean": 2.79, "tensor": [[2.6, 0.24, 0], [0.35, 3.15, 0], [0, 0, 2.64]]}, {"site": "Si1", "mean": 2.96, "tensor": [[2.46, 0, 0], [0, 3.23, 0], [0, 0, 3.19]]}, {"site": "Si2", "mean": 3.25, "tensor": [[3.81, -0.01, 0], [0.11, 2.88, 0], [0, 0, 3.08]]}, {"site": "Si3", "mean": 3.23, "tensor": [[3.22, -0.52, 0], [-0.28, 3.4, 0], [0, 0, 3.07]]}, {"site": "O1", "mean": -1.8, "tensor": [[-3.12, 0.63, 0], [0.55, -1.2, 0], [0, 0, -1.08]]}, {"site": "O2", "mean": -1.73, "tensor": [[-1.93, -0.88, 0], [-0.88, -2.1, 0], [0, 0, -1.17]]}, {"site": "O3", "mean": -1.69, "tensor": [[-1.21, 0.47, 0], [0.34, -2.73, 0], [0, 0, -1.13]]}, {"site": "O4", "mean": -1.69, "tensor": [[-1.45, -0.22, 0.5], [-0.18, -1.73, 0.13], [0.57, 0.16, -1.88]]}, {"site": "O5", "mean": -1.72, "tensor": [[-1.68, -0.03, -0.28], [-0.01, -1.44, 0.48], [-0.28, 0.55, -2.03]]}, {"site": "O6", "mean": -1.71, "tensor": [[-1.51, -0.07, -0.33], [-0.12, -1.6, 0.45], [-0.33, 0.52, -2.01]]}]}, "measured": ["Measured: refractive index 1.54 (cordierite, approximate mean index).", "Measured: size of the birefringence 0.011 (cordierite, single crystal, at 589 nm).", "Measured: size of the birefringence 0.01 (cordierite)."], "ground_state": {"method": "r²SCAN", "program": "dft", "energy_above_hull_meV_per_atom": 0, "magnetic_order": "none"}, "notes_on_the_results": {"notes": ["The remaining notes are on the crystal's structure and ground state.", "Learned potentials relaxed some other structures of this formula and put them higher, and DFT didn't calculate them, so one may still be lower."]}, "run_times": {"this_property": ["HSE06 single point (58 atoms, 6 k-points): 32 s on 16 vCPUs (AMD EPYC).", "HSE06 DFPT permittivity and Born charges with their ground state (58 atoms, 6 k-points): 9.8 min on 32 vCPUs (AMD EPYC).", "Together these used 5.4 vCPU-hours."]}}